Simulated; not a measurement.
{"formula": "SnGeO4", "space_group": "Cmmm", "property": "vacancy", "of": {"defect": "O vacancy", "site": ["O", "4h", 0.2084, 0, 0.5], "charge": 0}, "method": {"name": "r²SCAN supercell, relaxed in a fixed cell", "program": "dft", "known_error": "In 25 pure metals the vacancy's energy was 0.3 eV from the measured one on average and up to 1.1 eV off, and O's in twelve oxides 0.8 eV and up to 1.9; no alloy or metallic compound was checked, and of magnetic compounds only two oxides, whose O vacancies were 0.3 and 0.9 eV too high."}, "notes": ["It is in a supercell of 96 atoms that repeats every 11.0 Å.", "In the compound the chemical potential of O is at most its element's, and wherever it is lower, the vacancy costs less by as much.", "Only the neutral defect was calculated, though in a crystal with a gap a charged one may cost less.", "An element's sites are numbered in the order in which the structure lists them.", "The values leave out spin–orbit coupling.", "The remaining notes are on the crystal's structure and ground state.", "The gap of an oxide of Zn, Cd, In or tetravalent Sn in r²SCAN is often half the real one."], "values": {"formation_energy_with_its_atom_put_in_its_element_eV": 4.17, "the_same_with_no_atom_moved_eV": 4.62, "element_as": "O₂ molecules", "change_of_net_moment_muB": 0.0}, "structure": {"cell": {"a": 6.428, "b": 6.545, "c": 3.043}, "sites": [["Sn", "2a", 0, 0, 0], ["Ge", "2c", 0.5, 0, 0.5], ["O", "4h", 0.2084, 0, 0.5], ["O", "4i", 0, 0.3166, 0]], "relaxed_in": "r²SCAN", "starting_structure": "a calculated one from the Open Quantum Materials Database"}, "ground_state": {"method": "r²SCAN", "program": "dft", "energy_above_hull_meV_per_atom": 51, "magnetic_order": "none"}, "notes_on_the_results": {"notes": ["Of the sites that DFT relaxed, the cheapest is O1.", "Relaxing moves the nearest atoms: 1 Ge by 0.17 Å outwards; 2 Sn by 0.15 Å inwards on average.", "The crystal's gap in r²SCAN is 1.83 eV, and the vacancy leaves 2.0 electrons in it, about 0.8 eV above the valence band (from 0.4 to 0.9 eV in this cell).", "A learned potential (PET-OMat) gave DFT its first guesses, and found no other low minimum by pushing the atoms around this vacancy. Also relaxed: O2, 0.36 eV higher (its largest move is Sn's 0.71 Å, its shortest new contact is Ge–Sn at 3.13 Å and its highest filled level lies about 0.6 eV above the valence band)."]}, "run_times": {"this_property": ["The learned potential PET-OMat, relaxations of a supercell with a vacancy (95 atoms, 2 defect positions): 56 s on 16 vCPUs (Intel Xeon).", "r²SCAN relaxation in a fixed cell, 2 runs (95 atoms, 8 k-points): 5 s (10 steps) and 5 s (9 steps) on one H100 GPU.", "r²SCAN relaxation in a fixed cell, 2 runs (8 k-points): 2.0 min (96 atoms, 6 steps) and 2.3 min (95 atoms, 5 steps) on 4 vCPUs (Intel Xeon).", "r²SCAN single point, 11 runs: from 4 s (6 atoms, 128 k-points) to 5.7 min (95 atoms, 8 k-points, spin-polarised) on 4 vCPUs, summing to 22 min.", "Together these used 2.0 vCPU-hours and 10 s of an H100.", "Its runs, timed or not, include those on the perfect crystal, but not any shared ones behind its element's energy."]}}